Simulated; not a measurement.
{"formula": "Nb5GaSb2", "space_group": "I4/mcm", "property": "electric field gradients and quadrupole couplings", "method": {"name": "r²SCAN", "program": "dft", "known_error": "In our tests on 74 crystals, 83 quadrupole couplings of various elements lay typically 10% from the measured ones, and within 25% four times in five, though small ones can be far off."}, "notes": ["The gradients are for atoms at rest. Vzz is the tensor's principal value of largest size. A coupling is the size of eQVzz/h, for the isotope's tabulated quadrupole moment Q (Stone, IAEA, INDC(NDS)-0833, 2021). A site's number counts its element's sites in the structure's order.", "Spin–orbit coupling is left out, which can move the gradients at and beside Sb. In our tests it moved some heavy elements' by next to nothing, and Bi's in Bi₂Se₃ by over half."], "caution": "Some of these results are doubtful; see the notes after them.", "values": {"sites": {"Nb1": {"Vzz_1e21_V_per_m2": -5.53, "asymmetry": 0.0, "isotope": "93Nb", "quadrupole_coupling_size_MHz": 42.8, "highest_NQR_line_MHz": 7.13}, "Nb2": {"Vzz_1e21_V_per_m2": 2.97, "asymmetry": 0.63, "isotope": "93Nb", "quadrupole_coupling_size_MHz": 23.0, "highest_NQR_line_MHz": 3.71}, "Ga": {"Vzz_1e21_V_per_m2": 4.55, "asymmetry": 0.0, "isotope": "69Ga", "quadrupole_coupling_size_MHz": 18.8, "highest_NQR_line_MHz": 9.41}, "Sb": {"Vzz_1e21_V_per_m2": 14.1, "asymmetry": 0.35, "Vzz_axis": "along c", "isotope": "121Sb", "quadrupole_coupling_size_MHz": 185, "highest_NQR_line_MHz": 54.2}}}, "structure": {"cell": {"a": 10.588, "c": 5.213}, "sites": [["Nb", "4b", 0, 0.5, 0.25], ["Nb", "16k", 0.0722, 0.2199, 0], ["Ga", "4a", 0, 0, 0.25], ["Sb", "8h", 0.1685, 0.6685, 0]], "relaxed_in": "r²SCAN", "starting_structure": "a calculated one from the Materials Cloud three-dimensional crystals database, as copied in the data set Massive Atomic Diversity"}, "ground_state": {"method": "r²SCAN", "program": "dft", "energy_above_hull_meV_per_atom": 9, "magnetic_order": "none"}, "notes_on_the_results": {"notes": ["By Löwdin's projections, Sb's p orbital along the axis of Vzz holds 1.11 electrons, and the two across it 1.18 each on average. These counts move charge from anions to cations, so they compare only between sites with like neighbours, and to about 0.03 electron. In our tests an imbalance of under 0.2 electron followed the gradient poorly.", "At Nb1, Nb2 and Ga, a coarser mesh of k-points may change the gradient by up to a quarter, or by 0.04 × 10²¹ V/m² where it is small."]}, "run_times": {"this_property": ["r²SCAN single point with electric field gradients (16 atoms, 648 k-points): 12 s on 16 vCPUs (AMD EPYC).", "r²SCAN single point with electric field gradients (16 atoms, 320 k-points): 30 s on 4 vCPUs (AMD EPYC).", "r²SCAN single point (16 atoms, 320 k-points): 45 s on 4 vCPUs (AMD EPYC).", "Together these used 8.2 vCPU-minutes."]}}